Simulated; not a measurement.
{"formula": "AgCuCdSiSe4", "space_group": "I-4", "property": "point defect", "of": {"defect": "In on Cd's site"}, "method": {"name": "HSE06 supercell at one k-point, with the atoms held where r²SCAN left them after a search in PBEsol, and corrected for its size", "program": "VASP 6.6.1, with our DFT code for the band gap and the permittivities, and pydefect 0.10.1 for the correction"}, "notes": ["Charges from +1 to −1 were calculated, in a supercell of 48 atoms whose images lie 10.8 Å apart. There, at one mean-value k-point, away from Γ, VASP relaxed ten defect structures with PBEsol, and then, with r²SCAN, the best at each charge that the defect held. A relaxation stops, often at its first step in the second functional, once it is predicted to gain under 4 meV more in the first or 8 meV in the second, and that gain is counted. One that runs out of steps may have up to 50 meV left. The size correction (after Kumagai and Oba) uses a static permittivity of 10.1 to 11.6 by axis.", "Only the nearest neighbours are listed, so longer bonds may be left out.", "The remaining notes are on the crystal's structure and ground state.", "r²SCAN puts Cu's and Ag's filled d levels too high, so such a compound's gap is typically 0.6 to 1.1 eV too narrow, and can close."], "structure": {"cell": {"a": 5.832, "c": 11.269}, "sites": [["Ag", "2a", 0, 0, 0], ["Cu", "2b", 0, 0, 0.5], ["Cd", "2c", 0, 0.5, 0.25], ["Si", "2d", 0, 0.5, 0.75], ["Se", "8g", 0.2054, 0.2622, 0.6265]], "relaxed_in": "r²SCAN", "starting_structure": "a calculated one from the Open Quantum Materials Database"}, "values": {"host_band_gap_eV": 1.37, "stable_charges": [1, 0], "transition_levels": [{"charges": "+1/0", "above_valence_band_eV": 1.31, "below_conduction_band_eV": 0.06}]}, "ground_state": {"method": "r²SCAN", "program": "our DFT code", "energy_above_hull_meV_per_atom": 12, "magnetic_order": "none"}, "notes_on_the_results": {"notes": ["VASP then ran HSE06 on three of the defect's structures and on the perfect cell, with the atoms held. Those are the states that were stable in r²SCAN or might become so, and the hybrid hasn't tested any other charge. The valence-band top is the perfect cell's highest level, moved by r²SCAN's step from its k-point to the true top, and the gap of 1.4 eV is HSE06's by our DFT code.", "As the Fermi level rises through the gap, the defect's charge goes from +1 to 0. (+1/0) lies 1.31 eV above the valence-band top and 0.06 eV below the conduction-band bottom. No negative state was found to be stable in the gap (though the crossing (0/−1) lies only 0.06 eV inside the conduction band).", "Counting from the valence-band top, the study from r²SCAN's energies, in the same gap, has (+1/0) at 1.26 eV.", "At a charge of +1, it has 4 Se at 2.65 Å, where Cd had 4 Se at 2.69 Å. At a charge of 0, with one unpaired electron and 37% of the atoms' spin on one In, it has 4 Se at 2.80 Å, where Cd had 4 Se at 2.69 Å."], "on_the_method": {"known_error": "Twenty donors' levels were 0.13 eV from measured ones on average, but the eight deeper than 0.1 eV were 0.3 off and the worst 1.2."}}, "run_times": {"this_property": ["Our DFT code, r²SCAN single point (8 atoms, 4×4×4 k-mesh): 8 s on 4 vCPUs (AMD EPYC).", "Our DFT code, HSE06 single point with band energies (8 atoms, 75 k-points, bands at 1 k-point): 58 s on 16 vCPUs (AMD EPYC).", "Our DFT code, r²SCAN single point with band energies (8 atoms, 5×5×5 k-mesh, bands at 4 k-points): 15 s on 4 vCPUs (AMD EPYC).", "Our DFT code, r²SCAN DFPT Γ-point phonons, permittivity and Born charges with their ground state (8 atoms, 200 k-points, further k-points of its own for the field's response): 75 s on 16 vCPUs (AMD EPYC).", "pydefect, finite-size charge corrections, 11 runs: 2 to 3 s each on 4 vCPUs (AMD EPYC), summing to 27 s.", "Its runs, timed or not, include those on the perfect crystal, and the semilocal search for the defect's structures."]}}